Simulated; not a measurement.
{"formula": "Sc3MgRu2", "space_group": "P4/mmm", "property": "surface energy and work function", "of": {"face": "(1 0 0)", "termination": "half a plane of Sc, with MgRu2 at 1.62 Å beneath it as cut"}, "method": {"name": "r²SCAN on a slab", "program": "dft", "known_error": "In our r²SCAN tests, work functions were 0.2 eV too low on average and up to 0.7 (37 faces of 16 crystals), and five elements' mean surface energies within 21% of measurement; compounds' are untested."}, "notes": ["The surface stress is rough: in our test on one face of a metal, it went from 0.8 to 1.9 N/m with the mesh and the thickness.", "The cut leaves half of one plane on each side, and a face that ends in a whole plane can have very different values.", "The cut breaks 22.9 Sc–Ru (2.70 to 2.82 Å), 11.4 Sc–Mg (3.26 Å), 11.4 Sc–Sc (3.07 to 3.24 Å) and 2.9 Mg–Mg (3.24 Å) bonds per nm², for the two new faces together.", "The slab is bare and stoichiometric. A learned potential (PET-OMat) chose its cut and starting positions, from which r²SCAN relaxed it. A reconstruction may have been missed, and no other thickness was tried."], "caution": "Some of these results are doubtful; see the notes after them.", "structure": {"cell": {"a": 3.243, "c": 10.778}, "sites": [["Sc", "1a", 0, 0, 0], ["Sc", "2g", 0, 0, 0.2852], ["Mg", "1d", 0.5, 0.5, 0.5], ["Ru", "2h", 0.5, 0.5, 0.1528]], "relaxed_in": "r²SCAN", "starting_structure": "a calculated one from the Materials Project", "slab": {"atoms": 60, "thickness_A": 16.2, "surface_cell": {"a": 3.24, "b": 21.56, "gamma": 90.0}}}, "values": {"surface_energy_J_per_m2": 1.66, "work_function_eV": 3.2, "tensile_surface_stress_averaged_over_directions_N_per_m": 0.7, "outer_atoms_move_out_from_slab_middle_A": {"Sc": {"least": -0.48, "greatest": -0.21}}}, "ground_state": {"method": "r²SCAN", "program": "dft", "energy_above_hull_meV_per_atom": 0, "magnetic_order": "none"}, "notes_on_the_results": {"notes": ["Relaxing forms new Mg–Ru bonds of 2.50 Å.", "It moves Mg atoms by up to 2.8 Å, so the values are of a face that has rearranged, and may no longer end as it was cut.", "Another cut of this face gives 1.92 J/m², as the mean of its two sides.", "Another cut of this face gives 1.84 J/m²."]}, "run_times": {"this_property": ["The learned potential PET-OMat, first guess at the structure, which DFT may not use (6 atoms): 10 s on 4 vCPUs (AMD EPYC).", "The learned potential PET-OMat, screening and relaxations of candidate slabs, 3 runs (at most 112 atoms): from 75 s (1 face) to 4.0 min (14 faces) on 16 vCPUs, summing to 6.6 min.", "r²SCAN relaxation in a fixed cell, 5 runs (cell with vacuum): from 7 s (6 atoms, 144 k-points, 5 steps) to 11 min (60 atoms, 24 k-points, 15 steps) on 16 vCPUs (AMD EPYC), summing to 17 min.", "r²SCAN single point, 4 runs (6 atoms): from 11 s (2,023 k-points) to 38 s (1,785 k-points) on 4 vCPUs, summing to 93 s.", "r²SCAN single point, 5 runs: from 16 s (12 atoms, 1,020 k-points) to 2.9 min (60 atoms, 51 k-points, cell with vacuum) on 16 vCPUs (AMD EPYC), summing to 7.1 min.", "Together these used 8.4 vCPU-hours.", "These runs were for 5 cuts of its faces together."]}}